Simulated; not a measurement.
{"formula": "Hg2PO3F", "space_group": "Ibam", "property": "band gap", "method": {"name": "HSE06, without phonons or spin–orbit coupling, but for the values that name the coupling", "program": "dft", "known_error": "In our tests on 150 semiconductors to which it gave 1 to 4 eV, HSE06 missed the measured gap by 0.3 eV on average, and was up to about 1 eV too narrow in ionic ones."}, "notes": ["The change that spin–orbit coupling makes to the gap is from HSE06 made self-consistent with it.", "Coordinates of k are in the reciprocal axes of the conventional cell."], "values": {"band_gap_eV": 2.69, "gap_type": "direct", "valence_top_at": "zone-boundary point k = (0, 1, 0)", "conduction_bottom_at": "zone-boundary point k = (0, 1, 0)", "least_direct_gap_eV": 2.69, "band_gap_with_spin_orbit_eV": 2.72, "least_direct_gap_with_spin_orbit_eV": 2.72}, "structure": {"cell": {"a": 9.245, "b": 12.407, "c": 8.674}, "sites": [["Hg", "16k", 0.2119, 0.1008, 0.2216], ["P", "8j", 0.0464, 0.7461, 0], ["O", "8j", 0.0614, 0.1629, 0], ["O", "16k", 0.137, 0.2591, 0.3532], ["F", "8j", 0.041, 0.3629, 0]], "relaxed_in": "r²SCAN", "starting_structure": "a measured one from the Crystallography Open Database"}, "ground_state": {"method": "r²SCAN", "program": "dft", "energy_above_hull_meV_per_atom": 0, "band_gap_eV": 2.03, "band_gap_with_spin_orbit_eV": 2.05, "magnetic_order": "none"}, "run_times": {"this_property": ["HSE06 single point with band energies (28 atoms, 3×3×3 k-mesh, bands at 2 k-points): 45 s on 16 vCPUs (AMD EPYC).", "HSE06 single point (28 atoms, 2×2×2 k-mesh): 16 s on 16 vCPUs (AMD EPYC).", "HSE06+SOC single point (28 atoms, 2×2×2 k-mesh): 51 s on 32 vCPUs (AMD EPYC).", "Together these used 43 vCPU-minutes."]}}